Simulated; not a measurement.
{"formula": "Nb3Co8Pt", "space_group": "P3m1", "property": "relaxed structure and formation energy", "method": {"name": "r²SCAN", "program": "dft", "known_error": "On magnetic metals in our tests, it missed measured formation enthalpies by 0.08 eV per atom and volumes by 2% on average. Its competing phases and elements may have used any of our builds. Put on one zero, their energies agreed within 0.13 meV per atom in nine of ten, but about one magnetic run in fifty ended in another state."}, "notes": ["A learned potential took the relaxation's first steps, and DFT finished it. No distortion of lower symmetry was looked for, except any that an order of spins or orbitals brings, so the crystal may be unstable against one.", "The values with spin–orbit coupling rest on a further run, with no atom moved and the spins started along c. All the others leave it out.", "The hull is built from a list of measured and predicted phases of these elements, in the same method. Most of those were relaxed by a learned potential and then loosely by DFT, which in a few left the potential's cell as it was.", "In our tests the cohesive energies of 22 transition metals missed by 0.4 eV per atom on average, and a compound carries its elements' errors in proportion.", "The states at the Fermi level are averaged over about 0.1 eV.", "A label such as Nb1 counts that element's sites, in the structure's order.", "The formation energy is relative to bcc Nb, ferromagnetic fcc Co (lower in r²SCAN than its usual form) and fcc Pt.", "Our list of phases has no other structure of this formula, so none was compared.", "r²SCAN puts the magnetic metals Cr, Fe and Co too low in energy beside many of their compounds, so one that has been made can seem unstable, most of all where that element is among its competing phases. In our tests, the formation energies of CoSb, Co₂P, Zr₂Co, HfCo₂, FeGe, FeSi and Cr₃Si lay about 0.1 to 0.2 eV per atom above measured ones, but those of Pt's alloys with Cr or Fe (CrPt₃, FePt, FePt₃ and Fe₃Pt) lay about as far below.", "r²SCAN can give a metal moments that are too large, or that the real one lacks, and can choose the wrong order."], "values": {"formation_energy_eV_per_atom": -0.153, "energy_above_hull_meV_per_atom": 8, "cohesive_energy_eV_per_atom": 5.39, "band_gap_eV": 0.0, "states_at_fermi_level_per_eV_per_atom": 0.95, "unenhanced_sommerfeld_coefficient_mJ_per_K2_per_mol_of_atoms": 2.25, "density_g_per_cm3": 10.25, "volume_Å3_per_atom": 12.76, "magnetic_order": "ferromagnetic", "kind_of_order_is_decided_in_this_method": true, "net_moment_μB_per_formula_unit": 13.77, "formation_energy_with_spin_orbit_eV_per_atom": -0.152, "band_gap_with_spin_orbit_eV": 0.0, "states_at_fermi_level_with_spin_orbit_per_eV_per_atom": 0.97, "dimensions_of_bonding": 3, "is_polar": true, "nearest_neighbours_Å": {"Co–Co": 2.33, "Nb–Co": 2.74, "Co–Pt": 2.77}, "neighbours": {"Nb1": "12 Co (3 at 2.74, 3 at 2.78 and 6 at 2.82 Å), 3 Pt at 2.89 Å and 1 Nb at 2.96 Å", "Nb2": "12 Co (6 at 2.78, 3 at 2.80 and 3 at 2.81 Å) and 4 Nb (3 at 2.95 and 1 at 2.96 Å)", "Nb3": "12 Co (6 at 2.76, 3 at 2.81 and 3 at 2.86 Å), 1 Pt at 2.86 Å and 3 Nb at 2.95 Å", "Co1": "6 Co (3 at 2.40 and 3 at 2.41 Å) and 6 Nb (3 at 2.80 and 3 at 2.81 Å) [icosahedron]", "Co2": "6 Co (3 at 2.39 and 3 at 2.40 Å), 3 Nb at 2.78 Å and 3 Pt at 2.79 Å [icosahedron]", "Co3": "6 Co at 2.33 to 2.43 Å, 1 Pt at 2.77 Å and 5 Nb (2 at 2.78, 2 at 2.82 and 1 at 2.86 Å) [icosahedron]", "Co4": "6 Co at 2.35 to 2.41 Å, 4 Nb (1 at 2.74, 2 at 2.76 and 1 at 2.81 Å) and 2 Pt at 2.80 Å [icosahedron]", "Pt": "12 Co (3 at 2.77, 3 at 2.79 and 6 at 2.80 Å) and 4 Nb (1 at 2.86 and 3 at 2.89 Å)"}, "lowest_mixture_of_other_formulas": [{"formula": "Co", "share_of_atoms": 0.5}, {"formula": "NbCo", "space_group": "Pm-3m", "share_of_atoms": 0.333, "formation_energy_eV_per_atom": -0.127, "structure_is_from": "the Materials Project"}, {"formula": "NbPt", "space_group": "P4/mmm", "share_of_atoms": 0.167, "formation_energy_eV_per_atom": -0.71, "structure_is_by_analogy": true}], "energy_above_that_mixture_meV_per_atom": 8}, "structure": {"cell": {"a": 4.761, "c": 7.8}, "sites": [["Nb", "1a", 0, 0, 0], ["Nb", "1a", 0, 0, 0.3789], ["Nb", "1b", "1/3", "2/3", 0.5167], ["Co", "1c", "2/3", "1/3", 0.4443], ["Co", "1c", "2/3", "1/3", 0.9447], ["Co", "3d", 0.4964, 0.5036, 0.1937], ["Co", "3d", 0.8357, 0.1643, 0.6951], ["Pt", "1b", "1/3", "2/3", 0.8839]], "relaxed_in": "r²SCAN", "before_relaxation": {"source": "a calculated one from the Alexandria database", "space_group": "P3m1", "cell": {"a": 4.743, "c": 7.776}, "sites": [["Nb", "1a", 0, 0, 0], ["Nb", "1a", 0, 0, 0.3785], ["Nb", "1b", "1/3", "2/3", 0.5391], ["Co", "1c", "2/3", "1/3", 0.4456], ["Co", "1c", "2/3", "1/3", 0.9501], ["Co", "3d", 0.4972, 0.5028, 0.2019], ["Co", "3d", 0.835, 0.165, 0.697], ["Pt", "1b", "1/3", "2/3", 0.8954]]}}, "run_times": {"relaxation_and_ground_state": ["The learned potential PET-OMat, first guess at the structure, which DFT may not use (12 atoms): 8 s on 4 vCPUs (AMD EPYC).", "r²SCAN single point, 11 runs (12 atoms): from 20 s (75 k-points, spin-polarised) to 85 s (243 k-points, spin-polarised, light settings) on 4 vCPUs, summing to 7.6 min.", "r²SCAN single point, 15 runs (spin-polarised): from 19 s to 65 s (both of those: 24 atoms, 144 k-points, light settings) on 16 vCPUs, summing to 8.8 min.", "r²SCAN relaxation, 5 runs (spin-polarised): from 31 s (12 atoms, 288 k-points, 8 steps) to 48 s (24 atoms, 144 k-points, 7 steps) on 16 vCPUs (AMD EPYC), summing to 3.1 min.", "r²SCAN single point (12 atoms, 243 k-points, spin-polarised, light settings): 2.2 min on 16 vCPUs (AMD EPYC).", "r²SCAN single point with band energies (12 atoms, 864 k-points, bands at 190 k-points, spin-polarised): 43 s on 16 vCPUs (AMD EPYC).", "r²SCAN single point with density of states (12 atoms, 144 k-points, 1,152-point k-mesh for the density of states, spin-polarised): 26 s on 16 vCPUs (AMD EPYC).", "r²SCAN+SOC single point with density of states (12 atoms, 144 k-points, 1,152-point k-mesh for the density of states): 86 s on 16 vCPUs (AMD EPYC).", "Together these used 5.0 vCPU-hours."]}}